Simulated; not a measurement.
{"formula": "Na3LiPa2Se6", "space_group": "C2/m", "property": "electric field gradients and quadrupole couplings", "method": {"name": "r²SCAN+rVV10", "program": "dft", "known_error": "In our tests on 74 crystals, none a known magnet or with a U, 83 quadrupole couplings lay typically 10% from the measured ones, but small ones can be far off, and in four salts with nearly degenerate d orbitals Fe's Mössbauer splittings were mostly 1.6 to 3 times too large."}, "notes": ["The gradients are for atoms at rest. Vzz is the tensor's principal value of largest size. A coupling is the size of eQVzz/h, for the isotope's tabulated quadrupole moment Q (Stone, IAEA, INDC(NDS)-0833, 2021). A site's number counts its element's sites in the structure's order.", "Spin–orbit coupling is left out, which can move the gradients at and beside Pa. In our tests it moved some heavy elements' by next to nothing, and Bi's in Bi₂Se₃ by over half.", "The gradients are those of the magnetic state, whose order, uneven filling of the orbitals or slight distortion can give a site a gradient or an asymmetry that the structure's symmetry forbids. Where it makes a site's atoms differ, the largest is given. An NQR line leaves out the hyperfine field of that order, which would split it.", "The remaining notes are on the crystal's structure and ground state.", "Few compounds of Pa have been made, so a missing competing phase is likelier than usual.", "A partly filled 5f shell has several states in r²SCAN, and a calculation can end in one that is up to 0.1 eV per atom above the lowest, with another gap and another ranking of the magnetic orders.", "r²SCAN puts the filled 5f levels of protactinium too high and the empty ones too low, so the real gap may be much wider than r²SCAN's.", "With spin–orbit coupling a gap in r²SCAN+rVV10 is usually too narrow, so it needn't be nearer the real one than the gap without.", "r²SCAN+rVV10 can choose the wrong magnetic order, or give one to a crystal that really has none."], "caution": "Some of these results are doubtful; see the notes after them.", "structure": {"cell": {"a": 7.202, "b": 12.466, "c": 7.231, "beta": 109.38}, "sites": [["Na", "2a", 0, 0, 0], ["Na", "4g", 0, 0.3364, 0], ["Li", "2d", 0, 0.5, 0.5], ["Pa", "4h", 0, 0.167, 0.5], ["Se", "4i", 0.2386, 0, 0.7341], ["Se", "8j", 0.2475, 0.3305, 0.7332]], "relaxed_in": "r²SCAN+rVV10", "starting_structure": "a calculated one from the Alexandria database"}, "values": {"sites": {"Na1": {"Vzz_1e21_V_per_m2": -0.36, "asymmetry": 0.01, "Vzz_axis": "towards a neighbouring Se", "isotope": "23Na", "quadrupole_coupling_size_MHz": 0.901, "highest_NQR_line_MHz": 0.451}, "Na2": {"Vzz_1e21_V_per_m2": -0.183, "asymmetry": 0.92, "Vzz_axis": "at 44° to its shortest bond (to Se)", "isotope": "23Na", "quadrupole_coupling_size_MHz": 0.46, "highest_NQR_line_MHz": 0.261}, "Li": {"Vzz_1e21_V_per_m2": 0.016, "asymmetry": 0.17, "isotope": "7Li", "quadrupole_coupling_size_MHz": 0.015, "highest_NQR_line_MHz": 0.008}, "Pa": {"Vzz_1e21_V_per_m2": null}, "Se1": {"Vzz_1e21_V_per_m2": -1.65, "asymmetry": 0.7}, "Se2": {"Vzz_1e21_V_per_m2": 1.76, "asymmetry": 0.96}}}, "ground_state": {"method": "r²SCAN+rVV10", "program": "dft", "energy_above_hull_meV_per_atom": 3, "magnetic_order": "antiferromagnetic"}, "notes_on_the_results": {"notes": ["In 10²¹ V/m², Vzz comes out as +5.98 (asymmetry 0.11) at Pa. That isn't given as a value, since the f shell may be partly filled, and this calculation can't be relied on for which of its orbitals are filled.", "Where the asymmetry is near 1, Vzz's sign and axis say little.", "The remaining notes are on the crystal's structure and ground state.", "The ground state's moments on protactinium are the spins alone, without the orbital moments that spin–orbit coupling brings. The real moments on protactinium, and their order, may be quite different, or they may vanish."]}, "run_times": {"this_property": ["r²SCAN+rVV10 single point with electric field gradients (12 atoms, 135 k-points, spin-polarised): 2.1 min on 16 vCPUs (Intel Xeon)."]}}